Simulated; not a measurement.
{"formula": "CaCu3O(PO4)3", "space_group": "P2_1/m", "property": "magnetic ground state among collinear orders", "method": {"name": "r²SCAN", "program": "dft", "known_error": "On insulators without a U in our tests, it told rightly whether a magnet has a net moment or is an antiferromagnet in 124 of 135, missed measured ordered moments by 0.4 μB on average, and gave an order to 9 of 22 that really have none. Its competing phases and elements may have used any of our builds. Put on one zero, their energies agreed within 0.13 meV per atom in nine of ten, but about one magnetic run in fifty ended in another state."}, "notes": ["The moments are spins alone, and a site's is that within a sphere whose radius is about 0.4 of its atom's shortest bond.", "A label such as Cu1 counts that element's sites, in the structure's order."], "caution": "Some of these results are doubtful; see the notes after them.", "structure": {"cell": {"a": 7.534, "b": 6.098, "c": 10.027, "beta": 101.3}, "sites": [["Ca", "2e", 0.345, 0.25, 0.8086], ["Cu", "2a", 0, 0, 0], ["Cu", "2e", 0.2992, 0.25, 0.2462], ["Cu", "2e", 0.7602, 0.25, 0.4281], ["P", "2e", 0.2283, 0.25, 0.491], ["P", "2e", 0.7065, 0.25, 0.1135], ["P", "2e", 0.762, 0.25, 0.7438], ["O", "2e", 0.0686, 0.25, 0.375], ["O", "2e", 0.1505, 0.25, 0.0834], ["O", "2e", 0.4037, 0.25, 0.4311], ["O", "2e", 0.5372, 0.25, 0.007], ["O", "2e", 0.636, 0.25, 0.25], ["O", "2e", 0.8477, 0.25, 0.6176], ["O", "2e", 0.9165, 0.25, 0.8739], ["O", "4f", 0.1793, 0.5413, 0.8871], ["O", "4f", 0.2368, 0.0563, 0.5935], ["O", "4f", 0.3591, 0.5522, 0.2435]], "relaxed_in": "r²SCAN", "starting_structure": "a calculated one from the Alexandria database"}, "values": {"magnetic_order": "antiferromagnetic", "kind_of_order_is_decided_in_this_method": true, "net_moment_μB_per_formula_unit": 0.0, "site_moments_μB": {"Cu1": [0.95, -0.95], "O8": [0.08, -0.08]}, "list_of_orders": [{"order": "parallel spins", "energy_meV_per_magnetic_atom": 0}, {"order": "spins opposed in none of the Cu1–Cu1 pairs at 3.05 Å, all at 7.51 Å and none at 10.03 Å", "energy_meV_per_magnetic_atom": 0.1}, {"order": "spins opposed in none of the Cu1–Cu1 pairs at 3.05 Å, none at 7.51 Å and all at 10.03 Å", "energy_meV_per_magnetic_atom": 0.2}, {"order": "spins opposed in half of the Cu1–Cu1 pairs at 3.05 Å, all at 7.51 Å and all at 10.03 Å", "energy_meV_per_magnetic_atom": 1.6}, {"order": "spins opposed in all of the Cu1–Cu1 pairs at 3.05 Å, all at 7.51 Å and all at 10.03 Å", "energy_meV_per_magnetic_atom": 1.7}, {"order": "the ground state's order (spins opposed in all of the Cu1–Cu1 pairs at 3.05 Å, none at 7.51 Å and none at 10.03 Å)", "energy_meV_per_magnetic_atom": 1.9}]}, "ground_state": {"method": "r²SCAN", "program": "dft", "energy_above_hull_meV_per_atom": 105}, "notes_on_the_results": {"notes": ["By their coarse meshes of k-points, the list's energies can be several meV off.", "Started from a learned potential's guess instead, DFT relaxes the crystal into another form, with space group P2_1/m and 11.40 Å³ per atom, which is 13 meV per atom lower, and which the energy above the hull doesn't count. That form is antiferromagnetic, with moments of up to 1.00 μB within atomic spheres.", "Spins are opposed in all of the Cu1–Cu1 pairs at 3.05 Å. The spins form alternating (010) layers, 3.0 Å apart.", "No state is clearly lower than this one, of those found from 20 collinear starts. The list's distances and energies, per magnetic atom, are from rougher runs with fewer k-points, on the structure relaxed from parallel spins. With the two compared states relaxed and with the full k-points, this state lies 11.5 meV per magnetic atom below parallel spins. The list leaves out further states, from +1.6 up. The atoms that count as magnetic here are 1/3 of the Cu.", "This order ends lower than in the list, after a relaxation that shifts atoms by up to 0.07 Å.", "Without a U, the gap in r²SCAN of a compound with moments on an open d shell can be several times too narrow."]}}